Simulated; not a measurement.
{"formula": "La2CoIr4P3", "space_group": "P-4m2", "property": "magnetic moments under pressure", "method": {"name": "r²SCAN, from cells of slightly less and more volume with the shape and atoms relaxed, at 0 K", "program": "dft", "known_error": "In our tests of r²SCAN on three strongly magnetic metals, the net moment's fall with pressure was within 12% of the measured one in two of them, but three times too small in YFe₂, and in 29 crystals whose d ln m/d ln V was 1 or more, another meta-GGA found no magnetic order in half, and typically differed by a factor of two in the rest."}, "notes": ["The values leave out spin–orbit coupling.", "The remaining notes are on the crystal's structure and ground state.", "r²SCAN puts the magnetic metals Cr, Fe and Co too low in energy beside many of their compounds, so one that has been made can seem unstable, most of all where that element is among its competing phases.", "r²SCAN can give a metal moments that are too large, or that the real one lacks, and can choose the wrong order."], "caution": "The crystal's structure or ground state is in some doubt; see the notes after the results.", "values": {"log_moment_slope_with_log_volume": 0.3, "hydrostatic_bulk_modulus_GPa": 187}, "structure": {"cell": {"a": 4.135, "c": 9.929}, "sites": [["La", "2g", 0, 0.5, 0.2455], ["Co", "1a", 0, 0, 0], ["Ir", "1c", 0.5, 0.5, 0.5], ["Ir", "1d", 0, 0, 0.5], ["Ir", "2g", 0, 0.5, 0.8739], ["P", "1b", 0.5, 0.5, 0], ["P", "2g", 0, 0.5, 0.6362]], "relaxed_in": "r²SCAN", "starting_structure": "a calculated one from the Alexandria database"}, "ground_state": {"method": "r²SCAN", "program": "dft", "energy_above_hull_meV_per_atom": 65, "magnetic_order": "ferromagnetic", "kind_of_order_is_decided_in_this_method": false}, "notes_on_the_results": {"notes": ["With 2% less and more volume (steps of 0.02 in ln V), and the shape and atoms relaxed, in the same magnetic order, the pressure changes by +3.91 and −3.56 GPa, which is a bulk modulus of 187 GPa. Each 1% of volume changes a by 0.35% and c by 0.31%.", "The integral of the spin density's size, which is 0.29 μB per atom, changes by −0.59% when squeezed and by +0.62% when stretched, so d ln m/d ln V is 0.30. The net moment changes by −0.007 and +0.008 μB per formula unit.", "The remaining notes are on the crystal's structure and ground state.", "The magnetic order is undecided, since the lowest states are too close to rank with confidence."]}, "run_times": {"this_property": ["r²SCAN relaxation in a fixed cell, 5 runs (10 atoms, 576 k-points, spin-polarised): from 46 s (1 step) to 2.0 min (3 steps) on 16 vCPUs (Intel Xeon), summing to 6.0 min."]}}